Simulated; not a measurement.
{"formula": "Ti5Si3", "space_group": "I4/mcm", "property": "Raman spectrum", "method": {"name": "harmonic modes at Γ, from force constants by displacements in r²SCAN", "program": "The DFT code, with our own scripts for the modes and their symmetries", "known_error": "In our tests on 8 metals, half of 23 measured Raman lines were met within 2.1%, but three were 13 to 15% off."}, "notes": ["Only a few kinds of bond are examined in naming a mode's motion, so it may also stretch others.", "The lines' areas aren't calculated.", "Scattering by magnons is left out.", "The k-points can move a metal's low modes far: in our tests a denser mesh raised one by half in one metal, and made a large imaginary one real in another."], "caution": "Some of these results are doubtful; see the notes after them.", "values": {"lines_allowed_by_symmetry": 13, "strongest_line_cm-1": null, "strongest_line_percent_of_area": null, "strongest_line_efficiency_1e-9_per_cm_per_sr": null, "total_efficiency_1e-9_per_cm_per_sr": null, "lines": [{"frequency_cm-1": 153, "symmetry": "Eg", "kinetic_energy_and_motion": "Ti 83%, Si 17%"}, {"frequency_cm-1": 193, "symmetry": "A1g", "kinetic_energy_and_motion": "Ti 94%"}, {"frequency_cm-1": 195, "symmetry": "B2g", "kinetic_energy_and_motion": "Ti 98%"}, {"frequency_cm-1": 211, "symmetry": "Eg", "kinetic_energy_and_motion": "Ti 91%"}, {"frequency_cm-1": 238, "symmetry": "B1g", "kinetic_energy_and_motion": "Ti 95%"}, {"frequency_cm-1": 243, "symmetry": "Eg", "kinetic_energy_and_motion": "Ti 63%, Si 37%"}, {"frequency_cm-1": 275, "symmetry": "B2g", "kinetic_energy_and_motion": "Ti 97%"}, {"frequency_cm-1": 292, "symmetry": "A1g", "kinetic_energy_and_motion": "Ti 98%"}, {"frequency_cm-1": 338, "symmetry": "Eg", "kinetic_energy_and_motion": "Si 54%, Ti 46%; stretches Ti–Si"}, {"frequency_cm-1": 356, "symmetry": "Eg", "kinetic_energy_and_motion": "Si 83%, Ti 17%; stretches Ti–Si"}, {"frequency_cm-1": 365, "symmetry": "B1g", "kinetic_energy_and_motion": "Si 95%; stretches Ti–Si"}, {"frequency_cm-1": 444, "symmetry": "A1g", "kinetic_energy_and_motion": "Si 92%; stretches Ti–Si"}, {"frequency_cm-1": 455, "symmetry": "B2g", "kinetic_energy_and_motion": "Si 94%; stretches Ti–Si"}], "optical_modes_by_where_symmetry_allows_them": {"Raman": "3A1g + 2B1g + 3B2g + 5Eg", "infrared": "4A2u + 7Eu", "neither Raman nor infrared": "2A1u + 3A2g + 3B1u + B2u"}}, "structure": {"cell": {"a": 6.545, "c": 11.481}, "sites": [["Ti", "4c", 0, 0, 0], ["Ti", "16l", 0.1666, 0.6666, 0.1505], ["Si", "4a", 0, 0, 0.25], ["Si", "8h", 0.3706, 0.8706, 0]], "relaxed_in": "r²SCAN", "starting_structure": "a calculated one from the Alexandria database"}, "ground_state": {"method": "r²SCAN", "program": "dft", "energy_above_hull_meV_per_atom": 47, "magnetic_order": "antiferromagnetic"}, "notes_on_the_results": {"notes": ["In r²SCAN the crystal has no gap, so any laser would be in resonance.", "A separate calculation of its harmonic spectrum, by frozen waves, found no imaginary mode at its own wavevectors.", "The remaining notes are on the crystal's structure and ground state.", "The crystal lies 47 meV per atom above another structure of this formula, a measured one (COD 1541130) in space group P6_3/mcm.", "DFT often gives a metal weak moments that the real one lacks, so this one's may not be real."]}, "run_times": {"this_property": ["r²SCAN finite-difference Γ-point phonons with their ground state (32 atoms, 192 k-points, spin-polarised): 52 min on 16 vCPUs (Intel Xeon)."]}}